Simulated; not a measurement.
{"formula": "Pd2Zn", "space_group": "P2/m", "property": "electric field gradients and quadrupole couplings", "method": {"name": "r²SCAN", "program": "our DFT code", "known_error": "In our tests on 74 crystals, 83 quadrupole couplings of various elements lay typically 10% from the measured ones, and within 25% four times in five, though small ones can be far off."}, "notes": ["The gradients are for atoms at rest. Vzz is the tensor's principal value of largest size. A coupling is the size of eQVzz/h, for the isotope's tabulated quadrupole moment Q (Stone, IAEA, INDC(NDS)-0833, 2021). A site's number counts its element's sites in the structure's order."], "caution": "Some of these results are doubtful; see the notes after them.", "values": {"sites": {"Pd1": {"Vzz_1e21_V_per_m2": 4.34, "asymmetry": 0.33, "isotope": "105Pd", "quadrupole_coupling_size_MHz": 69.2, "highest_NQR_line_MHz": 20.4}, "Pd2": {"Vzz_1e21_V_per_m2": -1.47, "asymmetry": 0.34, "isotope": "105Pd", "quadrupole_coupling_size_MHz": 23.5, "highest_NQR_line_MHz": 6.9}, "Pd3": {"Vzz_1e21_V_per_m2": 2.37, "asymmetry": 0.03, "isotope": "105Pd", "quadrupole_coupling_size_MHz": 37.9, "highest_NQR_line_MHz": 11.4}, "Zn": {"Vzz_1e21_V_per_m2": -1.64, "asymmetry": 0.73, "Vzz_axis": "at 34° to its shortest bond (to Pd)", "isotope": "67Zn", "quadrupole_coupling_size_MHz": 4.85, "highest_NQR_line_MHz": 1.34}}}, "structure": {"cell": {"a": 4.539, "b": 2.867, "c": 6.667, "beta": 98.83}, "sites": [["Pd", "1a", 0, 0, 0], ["Pd", "1e", 0.5, 0.5, 0], ["Pd", "2m", 0.2845, 0, 0.6456], ["Zn", "2n", 0.2068, 0.5, 0.3184]], "relaxed_in": "r²SCAN", "starting_structure": "a calculated one from the Open Quantum Materials Database"}, "ground_state": {"method": "r²SCAN", "program": "our DFT code", "energy_above_hull_meV_per_atom": 27, "magnetic_order": "none"}, "notes_on_the_results": {"notes": ["The gradient at Pd1, Pd2 and Pd3 is what is left of large parts that cancel. In our repeats of gradients over 0.3 × 10²¹ V/m² that passed our other checks, our DFT code's and VASP's sizes differed by over a quarter at 3 of 36 sites of Pd and 12 of 55 of Pt.", "At Pd1, Pd2 and Pd3, a coarser mesh of k-points may change the gradient by up to a quarter, or by 0.04 × 10²¹ V/m² where it is small.", "The remaining notes are on the crystal's structure and ground state.", "The crystal lies 27 meV per atom above another structure of this formula, one from the Materials Project in space group Pnma."]}, "run_times": {"this_property": ["Our DFT code, r²SCAN single point with electric field gradients, 2 runs (6 atoms): 29 s (4,608 k-points) and 29 s (2,112 k-points) on 16 vCPUs."]}}